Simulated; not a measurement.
{"formula": "La2SF4", "space_group": "R-3m", "property": "refractive index and optical absorption", "method": {"name": "r²SCAN by independent particles, moved to HSE06's gap, without excitons, local fields, phonons or spin–orbit coupling", "program": "dft", "known_error": "In our tests on 54 crystals with direct gaps over 1.2 eV, it missed the refractive index measured below the gap by 3% on average, while Abbe numbers were about a quarter too high, and absorption near the edge was often only half the measured."}, "notes": ["r²SCAN misplaces the f levels of La, so the transitions from or to them are unreliable.", "Coordinates of k are in the reciprocal axes of the conventional cell.", "The remaining notes are on the crystal's structure and ground state.", "The gap of a halide in r²SCAN is typically 25 to 35% too narrow, by our tests."], "values": {"refractive_index_at_long_wavelengths": 1.93, "electronic_permittivity": 3.72, "refractive_index_at_589_nm": 1.97, "refractive_index_at_589_nm_by_polarisation": {"across c": 1.98, "along c": 1.96}, "birefringence_at_long_wavelengths": 0.012, "birefringence_at_589_nm": 0.014, "abbe_number": 30, "onset_of_direct_absorption_at_1_per_μm_eV": 4.86, "onset_above_band_gap_eV": 0.01, "onset_of_direct_absorption_at_10_per_μm_eV": 5.1, "direct_absorption_at_589_nm_per_μm": 0, "efficiency_of_an_ideal_solar_cell_0.5_μm_thick_by_direct_absorption_percent": 0.0}, "structure": {"cell": {"a": 4.16, "c": 22.676}, "sites": [["La", "6c", 0, 0, 0.2455], ["S", "3a", 0, 0, 0], ["F", "6c", 0, 0, 0.1386], ["F", "6c", 0, 0, 0.429]], "relaxed_in": "r²SCAN", "starting_structure": "a calculated one, made by putting other elements into a structure from the Materials Project or the Crystallography Open Database and relaxing it with the learned potential PET-OMat"}, "ground_state": {"method": "r²SCAN", "program": "dft", "energy_above_hull_meV_per_atom": 0, "magnetic_order": "none"}, "notes_on_the_results": {"notes": ["Every transition is moved up by 0.95 eV, which makes the least direct gap 4.85 eV, as in HSE06. That is also its band gap.", "The transition across r²SCAN's least direct gap, at the zone-boundary point k = (0, 0, 1.5), is allowed: its Kane energy 2|p|²/m is 1.14 eV, as a mean over polarisations (1.7 across c and 0.00 along c). That is summed over the 2 transitions within about 0.03 eV of the lowest.", "Some polarisation reaches 1 per μm at 4.85 eV, and at 5.09 eV all of them do, a spread of 0.24 eV. By axis, it is first reached at 4.85 eV across c and 5.09 eV along c.", "Up to 12 eV, the mean ε₂, smoothed, has peaks of 3.8 at 5.5 eV, 5.7 at 7.4 eV and 6.5 at 7.9 eV.", "The onsets share the error of HSE06's gap. In our tests on crystals other than halides to which it gave 4 to 6 eV, HSE06 missed 14 measured band gaps by 0.4 eV on average, nearly always too narrow, and 28 edges of absorption by as much, either way."]}, "run_times": {"this_property": ["HSE06 single point with band energies (7 atoms, 49 k-points, bands at 3 k-points): 8 s on 16 vCPUs (AMD EPYC).", "r²SCAN single point with independent-particle optics, 2 runs (7 atoms, 196 k-points): 7 s (1 k-point for the optics, 38 empty bands) and 4.5 min (48 empty bands) on 4 vCPUs (AMD EPYC).", "Together these used 21 vCPU-minutes."]}}